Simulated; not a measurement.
{"formula": "Li3BS3", "space_group": "Pnma", "property": "point defect", "of": {"defect": "Cr on Li's site", "site": ["Li", "8d", 0.17, 0.5095, 0.6039]}, "method": {"name": "DD-RSH-CAM supercell at one k-point, with the atoms held where r²SCAN left them after a search in PBEsol, and corrected for its size", "program": "Our DFT code for the hybrid's energies, with VASP 6.6.1 for the search and the defect's orbitals, our DFT code for the band gap and the permittivities, and pydefect 0.10.1 for the correction", "known_error": "Only four levels of V to Ni in semiconductors were checked, which were 0.5 eV from measured ones on average and up to 1.2. Those checks against measurement, and any on this hybrid's levels in the notes, took its energies from VASP, and weren't repeated with our DFT code's, which are used here."}, "notes": ["Where Cr has a partly filled d or f shell, its levels are less sure, since its structures and spins come from semilocal functionals, and a hybrid too can misplace such a shell.", "Only the nearest neighbours are listed, so longer bonds may be left out.", "The remaining notes are on the crystal's structure and ground state.", "The gap in r²SCAN is typically 20 to 30% too narrow, by our tests."], "caution": "Some of these results are doubtful; see the notes after them.", "values": {"host_band_gap_eV": 5.46, "stable_charges": [2, 1, 0, -1], "transition_levels": [{"charges": "+2/+1", "above_valence_band_eV": 0.69, "below_conduction_band_eV": 4.76}, {"charges": "+1/0", "above_valence_band_eV": 3.35, "below_conduction_band_eV": 2.11}, {"charges": "0/-1", "above_valence_band_eV": 4.94, "below_conduction_band_eV": 0.52}]}, "structure": {"cell": {"a": 8.117, "b": 10.099, "c": 6.164}, "sites": [["Li", "4c", 0.0045, 0.25, 0.0479], ["Li", "8d", 0.17, 0.5095, 0.6039], ["B", "4c", 0.3809, 0.25, 0.8824], ["S", "4c", 0.2976, 0.25, 0.1584], ["S", "8d", 0.078, 0.5939, 0.2417]], "relaxed_in": "r²SCAN", "starting_structure": "a measured one from the Crystallography Open Database"}, "ground_state": {"method": "r²SCAN", "program": "our DFT code", "energy_above_hull_meV_per_atom": 0, "magnetic_order": "none"}, "notes_on_the_results": {"notes": ["Charges from +3 to −1 were calculated, in a supercell of 56 atoms whose images lie 10.2 Å apart. There, at one mean-value k-point, away from Γ, VASP relaxed 34 defect structures with PBEsol, and then, with r²SCAN, the best at each charge that the defect held. A relaxation stops, often at its first step in the second functional, once it is predicted to gain under 4 meV more in the first or 8 meV in the second, and that gain is counted. One that runs out of steps may have up to 50 meV left. The size correction (after Kumagai and Oba) uses a static permittivity of 5.4 to 7.3 by axis. Of two sites it is on the one that is lowest at a charge of +3, by 0.16 eV in PBEsol. Its other charges were started only there, and on another site its levels may differ.", "VASP then ran DD-RSH-CAM on six of the defect's structures and on the perfect cell, with the atoms held. Those are the states that were stable in r²SCAN or might become so, with any other spin that lay lowest in PBEsol but that neither of the two could hold, and the hybrid hasn't tested any other charge. The valence-band top is the perfect cell's highest level, moved by r²SCAN's step from its k-point to the true top, and the gap of 5.5 eV is DD-RSH-CAM's by our DFT code. DD-RSH-CAM's share of exact exchange falls from 100% at short range to 28% at long range, which is the inverse of the crystal's electronic permittivity, and is half way between at 0.4 Å. Our DFT code then ran each of VASP's DD-RSH-CAM supercells again, with its own PAW files, starting from VASP's spins, and sought no other spin. The hybrid's energies and forces, the potentials for its size corrections and the perfect cell's levels are all our DFT code's. VASP's runs give only the shapes and heights of the defect's orbitals, which decide whether a state counts, and the atoms' shares of the spin.", "As the Fermi level rises through the gap, the defect's charge goes from +2 to +1, then 0, then −1. (+2/+1) lies 0.69 eV above the valence-band top and 4.76 eV below the conduction-band bottom. (+1/0) lies 3.35 eV above the valence-band top and 2.11 eV below the conduction-band bottom. (0/−1) lies 4.94 eV above the valence-band top and 0.52 eV below the conduction-band bottom.", "Counting from the valence-band top, the study from r²SCAN's energies, in HSE06's gap of 4.1 eV, has (+2/+1) at 0.87 eV; (+1/0) at 2.27 eV; (0/−1) at 3.72 eV. That puts (+2/+1) 3.27 eV, (+1/0) 1.87 eV and (0/−1) 0.41 eV below HSE06's conduction-band bottom.", "At a charge of +2, with three unpaired electrons and 91% of the atoms' spin on one Cr, it has 6 S at 2.41 to 2.72 Å and 1 B at 2.89 Å, where Li had 4 S at 2.45 to 2.50 Å and 1 B at 2.82 Å, and lies 1.2 Å off the site, and one Li atom has moved 1.5 Å away from the defect's site. At a charge of +1, with four unpaired electrons and 97% of the atoms' spin on one Cr, it has 4 S at 2.40 to 2.45 Å and 1 B at 2.83 Å, where Li had 4 S at 2.45 to 2.50 Å and 1 B at 2.82 Å. At a charge of 0, with five unpaired electrons and 97% of the atoms' spin on one Cr, it has 4 S at 2.45 to 2.61 Å and 1 B at 3.00 Å, where Li had 4 S at 2.45 to 2.50 Å and 1 B at 2.82 Å. At a charge of −1, with four unpaired electrons and 92% of the atoms' spin on one Cr, it has 1 B at 2.25 Å, 4 S at 2.41 to 2.62 Å and 2 Li at 2.96 to 3.03 Å, where Li had 4 S at 2.45 to 2.50 Å, 1 B at 2.82 Å and 1 Li at 3.05 Å (of which 1 B is now 3.72 Å away and 1 S is now 3.96 Å away), and lies 1.4 Å off the site.", "In the study in r²SCAN, the last electron at a charge of −1 is bound hardly more deeply, if at all, than one that traps itself in the perfect crystal, which gains 0.31 eV with its self-interaction avoided. So it may belong or pass to the host, and that charge may not be stable.", "The remaining notes are on the crystal's structure and ground state.", "Only estimates put some other structures of this formula higher, so one may still be lower. They rest partly on a stored DFT result in ABINIT's r²SCAN, shifted by a fit to the scale of our DFT code's r²SCAN, and partly on a structure that a learned potential relaxed, and DFT didn't."]}, "run_times": {"this_property": ["Our DFT code, r²SCAN DFPT permittivity and Born charges with their ground state (28 atoms, 24 k-points, further k-points of its own for the field's response): 14 s on 16 vCPUs (AMD EPYC).", "Our DFT code, RPA@r²SCAN dielectric matrix at one q-point with its ground state (28 atoms, 2 k-points, 2,108 empty bands, 100 eV screening cutoff): 87 s on 16 vCPUs (AMD EPYC).", "Our DFT code, DD-RSH-CAM single point (28 atoms, 12 k-points): 72 s on 16 vCPUs (AMD EPYC).", "Our DFT code, DD-RSH-CAM's screened stand-in single point with band energies (28 atoms, 12 k-points, bands at 4 k-points): 2.2 min on 16 vCPUs (AMD EPYC).", "Our DFT code, r²SCAN single point (28 atoms, 24 k-points): 9 s on 4 vCPUs (AMD EPYC).", "Our DFT code, HSE06 single point with band energies (28 atoms, 12 k-points, bands at 4 k-points): 93 s on 16 vCPUs (AMD EPYC).", "Our DFT code, r²SCAN single point with band energies (28 atoms, 54 k-points, bands at 4 k-points): 5 s on 16 vCPUs (AMD EPYC).", "Our DFT code, r²SCAN DFPT Γ-point phonons, permittivity and Born charges with their ground state (28 atoms, 24 k-points, further k-points of its own for the field's response): 48 s on 16 vCPUs (AMD EPYC).", "pydefect, finite-size charge corrections, 43 runs: 2 to 8 s each on 4 vCPUs, summing to 2.5 min.", "Our DFT code, DD-RSH-CAM single point of a supercell, 7 runs (56 atoms, 1 k-point): from 2.2 min to 11 min (spin-polarised) on 4 vCPUs (Intel Xeon), summing to 43 min.", "Its runs, timed or not, include those on the perfect crystal, and the semilocal search for the defect's structures."]}}